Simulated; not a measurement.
{"formula": "Ba2AuSb", "space_group": "Fm-3m", "property": "band gap", "method": {"name": "HSE06, without phonons or spin–orbit coupling, but for the values that name the coupling", "program": "dft"}, "notes": ["HSE06's band edges were sought on its k-mesh, at points where the ground state's bands lie at or near their edges, and where its own levels pointed to a narrower gap. So a place that symmetry doesn't fix is usually taken from those bands, and is only rough.", "The change that spin–orbit coupling makes to the gap is from HSE06 made self-consistent with it.", "In our tests on 16 gaps under 4 eV, HSE06 with the coupling was 0.2 eV narrower than measured on average, and it can be 1 eV narrower in an ionic crystal.", "Coordinates of k are in the reciprocal axes of the conventional cell."], "structure": {"cell": {"a": 8.199}, "sites": [["Ba", "8c", 0.25, 0.25, 0.25], ["Au", "4a", 0, 0, 0], ["Sb", "4b", 0.5, 0.5, 0.5]], "relaxed_in": "r²SCAN+rVV10", "starting_structure": "a calculated one from the Open Quantum Materials Database"}, "values": {"band_gap_eV": 0.96, "gap_type": "indirect", "valence_top_at": "near k = (0.4, 0.4, 0.4)", "conduction_bottom_at": "near k = (0.43, 0.01, 0.01)", "least_direct_gap_eV": 1.34, "least_direct_gap_at": "near k = (0.43, 0.01, 0.01)", "band_gap_with_spin_orbit_eV": 0.9, "least_direct_gap_with_spin_orbit_eV": 1.1}, "ground_state": {"method": "r²SCAN+rVV10", "program": "dft", "energy_above_hull_meV_per_atom": 13, "band_gap_eV": 0.87, "band_gap_with_spin_orbit_eV": 0.81, "magnetic_order": "none"}, "notes_on_the_results": {"on_the_method": {"known_error": "In our tests on 27 semiconductors to which it gave under 1 eV, HSE06 missed the measured gap by 0.2 eV on average."}}, "run_times": {"this_property": ["HSE06 single point with band energies, 2 runs (4 atoms): 7 s (3×3×3 k-mesh, bands at 3 k-points) and 17 s (5×5×5 k-mesh, bands at 5 k-points) on 16 vCPUs (AMD EPYC).", "HSE06+SOC single point with band energies (4 atoms, 3×3×3 k-mesh, bands at 3 k-points): 28 s on 16 vCPUs (AMD EPYC).", "Together these used 14 vCPU-minutes."]}}